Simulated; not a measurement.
{"formula": "GdYCBr2", "space_group": "P3m1", "property": "orbital make-up of the electronic states", "method": {"name": "r²SCAN+rVV10, with Löwdin's projections of the states", "program": "our DFT code", "known_error": "In our tests on 61 crystals, our DFT code and VASP agreed within 0.05 eV on a centre and 1 point on a share nine times in ten, but another choice of orbitals often changes a share by 10 to 60% of itself, and typically moves a centre by 0.1 eV, or by 0.3 for an early metal's d and 0.7 for a metal's p."}, "notes": ["Our DFT code projects the states on free atoms' orbitals, made orthogonal by Löwdin's method, and our own script averages over energy, so counts and shares are approximate.", "A shell's centre is the mean energy of the middle 80% of its filled states, over all its element's atoms, and its marks are the means around their 10% and 90% points. Its count includes its share of the bonds, so a formally empty shell has one too.", "r²SCAN puts Gd's filled 4f states about 3 eV too high, and its empty ones too low.", "Energies are from the valence-band top, and states are counted down to −12 eV, or −17 for Gd 5d, Y 4d, C 2p and Br 4p. A shell may have gaps between its marks, so its centre is a mean and needn't be a level. Weight in a distant band can pull a mark far out, and the centre too.", "The shares of the highest filled and the lowest empty state are means over any states that are degenerate with them. Those within 0.3 eV can differ, since a flatter band nearby can outweigh that state.", "The rest of the states lies in shells that aren't named, such as most elements' outer s, or in no orbital, as between the atoms. Most metals' empty p shells aren't projected on, so their neighbours' counts and shares take in part of that weight.", "The d shells of Gd and Y are wide enough to take in part of the neighbours' states, so their weight in the filled states can be too high.", "These states are calculated without spin–orbit coupling, which would split Br 4p and Gd 4f.", "The remaining notes are on the crystal's structure and ground state.", "r²SCAN+rVV10 can choose the wrong magnetic order, or give one to a crystal that really has none."], "caution": "The crystal's structure or ground state is in some doubt; see the notes after the results.", "structure": {"cell": {"a": 3.771, "c": 9.76}, "sites": [["Gd", "1a", 0, 0, 0], ["Y", "1b", "1/3", "2/3", 0.2758], ["C", "1c", "2/3", "1/3", 0.1389], ["Br", "1a", 0, 0, 0.4711], ["Br", "1b", "1/3", "2/3", 0.8002]], "relaxed_in": "r²SCAN+rVV10", "starting_structure": "a calculated one from the Open Quantum Materials Database"}, "values": {"filled_shells": {"Gd 5d": {"electrons_per_atom": 1.9, "centre_eV": null, "lower_mark_eV": null, "upper_mark_eV": -0.3}, "Gd 4f": {"electrons_per_atom": 7.1, "centre_eV": -3.91, "lower_mark_eV": -4.0, "upper_mark_eV": -3.8}, "Y 4d": {"electrons_per_atom": 1.8, "centre_eV": null, "lower_mark_eV": null, "upper_mark_eV": -0.3}, "C 2p": {"electrons_per_atom": 3.4, "centre_eV": -0.58, "lower_mark_eV": -1.5, "upper_mark_eV": -0.2}, "Br 4p": {"electrons_per_atom": 5.3, "centre_eV": -3.23, "lower_mark_eV": -4.3, "upper_mark_eV": -2.1}}, "shares_within_0.3_eV_of_the_valence_band_top_percent": {"C 2p": 58, "Y 4d": 16, "Gd 5d": 15, "Br 4p": 6, "Gd 4f": 2, "the rest": 3}, "shares_within_0.3_eV_of_the_conduction_band_bottom_percent": {"Gd 5d": 46, "Y 4d": 45, "Br 4p": 5, "C 2p": 3, "the rest": 2}, "shares_of_the_highest_filled_state_percent": {"C 2p": 49, "Br 4p": 21, "Gd 5d": 14, "Y 4d": 13, "Gd 4f": 2, "the rest": 1}, "shares_of_the_lowest_empty_state_percent": {"Y 4d": 48, "Gd 5d": 47, "Br 4p": 3, "C 2p": 1, "the rest": 2}, "other_spins_edge_below_the_valence_band_top_eV": 0.11, "other_spins_edge_above_the_conduction_band_bottom_eV": 0.35, "top_and_bottom_have_opposite_spins": false}, "ground_state": {"method": "r²SCAN+rVV10", "program": "our DFT code", "energy_above_hull_meV_per_atom": 8, "magnetic_order": "ferromagnetic", "kind_of_order_is_decided_in_this_method": false}, "notes_on_the_results": {"notes": ["Part of Gd 5d lies far down, among the s bands, which pull its lower mark down to −9.7 eV, and can pull its centre too, which comes out at −2.43 eV, so neither is given as a value.", "Part of Y 4d lies far down, among the s bands, which pull its lower mark down to −9.6 eV, and can pull its centre too, which comes out at −2.42 eV, so neither is given as a value.", "The remaining notes are on the crystal's structure and ground state.", "The magnetic order is undecided, since the lowest states are too close to rank with confidence.", "The gap depends on the order: in r²SCAN+rVV10 and on the same k-points, another state, with opposed spins and no net moment, has a gap that is 0.06 eV wider.", "At its size, the gap in r²SCAN+rVV10 is typically 20 to 40% too narrow, by our tests, and can be under half the real one."]}, "run_times": {"this_property": ["Our DFT code, r²SCAN+rVV10 single point with density of states (5 atoms, 243 k-points, 1,734-point k-mesh for the density of states, spin-polarised): 30 s on 16 vCPUs (Intel Xeon)."]}}